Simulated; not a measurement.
{"formula": "ZrTiN2", "space_group": "P4/mmm", "property": "dilute substitutional solute", "of": {"solute": "Si"}, "method": {"name": "r²SCAN supercell, relaxed in a fixed cell and corrected for its strain", "program": "dft", "known_error": "In pure non-magnetic metals, plain r²SCAN missed 22 measured heats of solution by 0.13 eV on average and up to 0.5, 32 changes of volume by 0.6 Å³ and up to 3.8, with transition metals' the worst, and 18 bindings with a vacancy by 0.07 eV and up to 0.2, and all three heats at saturation were 0.3 to 0.7 eV too high; no compound was checked."}, "notes": ["One atom of Si took the place of one of Zr or Ti or N in a supercell of 68 atoms that repeats every 9.4 Å, and the atoms were relaxed in the fixed cell. Each of four unlike sites was calculated.", "No site between the atoms was calculated. Each relaxation kept its starting symmetry, so a lower form with less would have been missed. Zero-point motion and the entropy of vibrations are left out.", "An element's sites are numbered in the order in which the structure lists them."], "caution": "Some of these results are doubtful; see the notes after them.", "values": {"replaces": "Zr", "heat_of_solution_from_its_element_eV": 1.16, "chemical_potential_of_the_replaced_atom_for_that_heat_from_its_element_eV": -2.88, "heat_of_solution_at_saturation_eV": 2.42, "change_of_volume_Å3_per_solute_atom": -9.4}, "structure": {"cell": {"a": 3.141, "c": 4.427}, "sites": [["Zr", "1a", 0, 0, 0], ["Ti", "1d", 0.5, 0.5, 0.5], ["N", "1b", 0, 0, 0.5], ["N", "1c", 0.5, 0.5, 0]], "relaxed_in": "r²SCAN", "starting_structure": "an ordered model of a disordered alloy, made by putting other elements into a structure from the Materials Project or the Crystallography Open Database and relaxing it with the learned potential PET-OMat"}, "ground_state": {"method": "r²SCAN", "program": "dft", "energy_above_hull_meV_per_atom": 87, "magnetic_order": "none"}, "notes_on_the_results": {"notes": ["Its heat of solution on Zr is 1.16 eV, counted from Si (space group Fd-3m). That is for the growth of the host that favours the solute most, with a chemical potential, counted from the element at 0 K, of −2.88 eV for Zr, in equilibrium with N₂ gas at 1000 K and 1 bar and solid TiN from the Materials Project. It would be 1.43 eV on Ti, 2.46 eV on N1 and 4.02 eV on N2, in the growth that favours each. So those differences aren't site preferences. In a growth in which the host is poorest in Zr, the Si prefers the site of Zr to that of Ti by 0.26 eV. In a growth in which the host is poorest in Ti, the Si prefers the site of Zr to that of Ti by 0.26 eV. In a growth in which the host is poorest in N, the Si prefers the site of N1 to that of Zr by 0.59 eV. At saturation the heat on Zr is 2.42 eV, with chemical potentials, counted from the elements at 0 K, of −0.17 eV for Si and −1.79 eV for Zr, in equilibrium with solid TiN from the Materials Project, solid Si₃N₄ from the Materials Project and solid ZrSi from the Materials Project. The higher that is, the less dissolves. The host lies 87 meV per atom above its competing phases, which set the chemical potentials. Its own atoms' are on average that much higher, and one element's may be several times that, which would shift the heats.", "Relaxing moves the nearest atoms: 6 N by 0.23 Å inwards on average. By the cell's stress and the host's bulk modulus, each atom of Si would shrink the crystal by 9.4 Å³, or 86% of a mean atom's volume. For the fixed cell's strain, 0.07 eV has been taken off its energy there. For so large a misfit, larger cells changed the heats by up to 0.2 eV in our tests. No moment was put on the solute.", "The remaining notes are on the crystal's structure and ground state.", "Another structure of this formula, one from the Materials Project in space group R-3m, lies 27 meV per atom below the crystal."]}, "run_times": {"this_property": ["Choice of a supercell: 3 s on 16 vCPUs (AMD EPYC).", "r²SCAN single point, 11 runs: from 17 s (4 atoms, 3,570 k-points) to 2.9 min (68 atoms, 210 k-points) on 16 vCPUs (AMD EPYC), summing to 15 min.", "r²SCAN relaxation in a fixed cell, 8 runs (68 atoms, 3×3×3 k-mesh): from 35 s (4 steps) to 83 s (8 steps) on 16 vCPUs (AMD EPYC), summing to 6.4 min.", "Together these used 5.8 vCPU-hours.", "Its runs, timed or not, include those on the perfect crystal, but not any shared ones behind its elements' energies and its competing phases."]}}